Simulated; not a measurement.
{"formula": "Mn2Ir5SnB2", "space_group": "P4/mbm", "property": "Mössbauer parameters", "of": {"nucleus": "119Sn"}, "method": {"name": "r²SCAN", "program": "dft", "known_error": "In our tests its isomer shifts missed 27 measured ones by 0.12 mm/s on average, and its splittings were typically a quarter off, and too large for tin(II)."}, "notes": ["The parameters are for atoms at rest. Velocities are for the γ ray of 23.87 keV. The splitting has the sign of eQVzz, for the excited level's tabulated quadrupole moment Q of −132 mb (Stone, IAEA, INDC(NDS)-0833, 2021).", "The hyperfine field rests on the calculated magnetic order, leaves out its orbital and dipolar parts, and isn't given as a value. At Sb in Pd₂MnSb it was 15% too large (Phys. Rev. C 13, OSTI 7362589).", "The isomer shift is against CaSnO₃ or SnO₂, from the density at the nucleus by a straight line that is fitted to the measured shifts of 27 sites. How well it ranks similar crystals hasn't been tested.", "Spin–orbit coupling is left out, which can move the gradients at and beside Ir and Sn. In our tests it moved some heavy elements' by next to nothing, and Bi's in Bi₂Se₃ by over half.", "The gradients are those of the magnetic state, whose order, uneven filling of the orbitals or slight distortion can give a site a gradient or an asymmetry that the structure's symmetry forbids.", "The remaining notes are on the crystal's structure and ground state.", "r²SCAN can give a metal moments that are too large, or that the real one lacks, and can choose the wrong order."], "values": {"sites": {"Sn": {"isomer_shift_mm_per_s": 1.14, "quadrupole_splitting_mm_per_s": -1.0, "Vzz_1e21_V_per_m2": 12.0, "asymmetry": 0, "Vzz_axis": "along c (towards a neighbouring Sn)", "contact_hyperfine_field_T": null}}}, "structure": {"cell": {"a": 9.585, "c": 2.955}, "sites": [["Mn", "4g", 0.1769, 0.6769, 0], ["Ir", "2c", 0, 0.5, 0.5], ["Ir", "8j", 0.0726, 0.2222, 0.5], ["Sn", "2a", 0, 0, 0], ["B", "4g", 0.3777, 0.8777, 0]], "relaxed_in": "r²SCAN", "starting_structure": "a guess, made by putting other elements into a known structure and scaling its cell"}, "ground_state": {"method": "r²SCAN", "program": "dft", "energy_above_hull_meV_per_atom": 23, "magnetic_order": "antiferromagnetic"}, "notes_on_the_results": {"notes": ["At Sn the calculation gives a contact hyperfine field of size 22.0 T.", "By Löwdin's projections, Sn's valence shell holds 1.26 s and 2.95 p electrons, of which the p orbital along the axis of Vzz holds 0.83 electrons, and the two across it 1.06 each on average. These counts move charge from anions to cations, so they compare only between sites with like neighbours, and to about 0.03 electron. In our tests such counts followed large changes of a gradient, but not always those of about 10%. In a few test crystals an s electron was worth about +3.6 mm/s of shift, and a p electron −0.4."]}, "run_times": {"this_property": ["r²SCAN single point with electric field gradients, 2 runs (40 atoms, spin-polarised): 2.3 min (90 k-points) and 2.6 min (180 k-points) on 16 vCPUs (Intel Xeon).", "r²SCAN single point (40 atoms, 160 k-points, spin-polarised): 3.4 min on 16 vCPUs (Intel Xeon).", "Together these used 2.2 vCPU-hours."]}}